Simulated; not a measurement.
{"material": "amorphous In₈₁Sn₁₁Zn₈ oxide", "nominal_atomic_percent": {"In": 32.21, "O": 60.24, "Sn": 4.37, "Zn": 3.18}, "how_its_cells_were_made": "The learned potential PET-MAD-S 1.6 cooled 6 melts of about 99 atoms (starting temperature 3200 to 3400 K) at 70 to 640 K/ps, with its pressure corrected to DFT's, to 45% of their starting temperature, and then to 300 K in a few ps. VASP, in r²SCAN+rVV10 without spin, then relaxed each glass's atoms and volume at 0 K. Springs kept the hot anions from pairing. So fast a quench leaves more disorder than a real glass has, and the composition may really crystallise or unmix.", "cell": "Number 2 of 6. One cell's values scatter about the glass's.", "atoms_in_the_cell": {"In": 32, "O": 61, "Sn": 5, "Zn": 3}, "structure": {"method": "A learned potential's quench, last relaxed in r²SCAN+rVV10 by our DFT code.", "cubic_cell_side_angstrom": 10.916, "positions_angstrom": {"In": [[3.15, 1.31, 8.94], [3.59, 6.3, 8.74], [8.7, 5.23, 4.0], [3.3, 9.4, 10.32], [2.32, 2.41, 3.07], [8.85, 7.56, 1.12], [9.98, 1.92, 3.78], [5.31, 4.21, 4.01], [9.96, 9.36, 4.26], [5.86, 8.85, 1.17], [5.92, 5.65, 1.02], [0.46, 3.59, 8.47], [6.71, 8.06, 9.07], [0.73, 0.9, 6.39], [9.76, 6.63, 6.94], [6.65, 5.76, 6.76], [0.5, 10.06, 1.4], [0.15, 2.21, 0.57], [6.46, 0.46, 4.06], [6.48, 7.98, 4.42], [4.25, 3.18, 6.91], [0.02, 5.12, 1.97], [2.95, 3.91, 10.83], [8.27, 10.8, 1.13], [3.0, 9.57, 3.83], [1.45, 8.78, 7.25], [8.9, 1.55, 9.36], [3.21, 6.8, 1.97], [8.29, 4.76, 9.85], [7.77, 10.11, 6.79], [9.83, 9.35, 9.16], [4.24, 10.02, 6.78]], "O": [[10.87, 7.96, 5.63], [5.65, 6.28, 8.41], [7.74, 9.08, 0.04], [9.69, 6.6, 2.84], [9.89, 3.31, 10.03], [1.87, 2.59, 7.15], [1.59, 2.34, 9.92], [7.38, 6.52, 10.66], [5.91, 2.33, 3.18], [9.52, 3.4, 2.12], [0.51, 1.13, 2.34], [0.21, 4.93, 6.84], [6.74, 3.89, 0.24], [7.32, 2.77, 8.58], [5.09, 9.69, 4.65], [0.85, 5.25, 4.05], [6.79, 7.46, 2.37], [2.89, 7.41, 4.04], [10.68, 8.56, 10.9], [0.98, 9.1, 3.21], [9.86, 2.18, 7.46], [4.02, 5.75, 10.87], [6.18, 3.79, 6.08], [2.28, 10.24, 5.77], [4.48, 5.31, 2.49], [10.13, 0.3, 5.11], [2.88, 10.22, 8.47], [4.22, 3.24, 9.13], [0.9, 2.5, 4.68], [1.65, 5.12, 9.49], [4.43, 1.18, 7.2], [3.3, 7.85, 7.1], [8.44, 5.04, 7.74], [2.36, 7.72, 9.71], [8.48, 8.14, 7.9], [8.23, 1.13, 2.89], [5.46, 6.28, 5.07], [6.02, 9.12, 7.3], [0.15, 10.32, 7.78], [7.27, 1.08, 5.94], [8.12, 6.61, 5.44], [7.11, 4.67, 2.81], [4.74, 0.72, 10.36], [7.56, 1.59, 0.24], [9.4, 9.42, 2.23], [9.94, 5.86, 0.06], [3.81, 8.8, 1.77], [1.41, 3.68, 1.5], [3.76, 2.64, 1.41], [0.08, 7.49, 8.42], [10.09, 0.38, 10.86], [7.86, 9.5, 4.75], [2.37, 10.8, 0.59], [3.2, 5.07, 6.79], [1.32, 6.62, 1.29], [8.26, 10.66, 8.7], [8.89, 3.42, 4.96], [5.09, 8.44, 10.24], [3.4, 3.47, 4.69], [5.99, 10.76, 1.96], [3.42, 0.61, 3.2]], "Sn": [[4.19, 0.72, 1.36], [7.47, 2.84, 1.9], [0.7, 6.8, 10.25], [8.03, 2.82, 6.68], [1.61, 4.19, 5.61]], "Zn": [[0.92, 7.2, 4.07], [3.65, 6.67, 5.64], [5.9, 2.38, 9.92]]}}, "density": {"method": "The volume that VASP's r²SCAN+rVV10 gave after the learned potential's quench.", "known_error": "It was 4% from the measured density (root mean square) in 45 oxide glasses and dense films.", "g_per_cm3": 6.95}, "thermal_conductivity": {"method": "Calculated by the harmonic theory of Allen and Feldman, in r²SCAN+rVV10 without spin, by our plane-wave PAW DFT code. That relaxed the cell's atoms again at its volume, to 0.003 eV/Å, and found its force constants by perturbation theory, at 500 eV and Γ. They were interpolated to 4×4×4 wavevectors, with the long-ranged forces of the Born charges. A mode's diffusivity sums its couplings to the others by the heat flux, and we gave that sum's delta function a Gaussian's standard deviation of 1 meV, which is four spacings of the lower half of the modes. The modes have Bose–Einstein statistics, and the structure is frozen at every temperature. Anharmonicity, the long free paths of sound waves, any electrons' heat and a film's interfaces are left out.", "known_error": "It usually reads low, and it failed its check on films. For about 55 bulk oxide glasses at room temperature, it gave a median 0.8 of the measured value, and 0.65 to 1.1 for eight in ten. About a quarter of those were measured as diffusivities, which we multiplied by our own heat capacities. For 19 oxide and nitride films the median was 0.8 too, but that range was 0.5 to 1.6, and it predicted the changes between one laboratory's films no better than assuming none. In–Zn and In–Ga–Zn oxides read 0.45 to 0.75, and no oxide of Hf or Zr could be checked. Other temperatures are nearly unchecked, and the cold values can be much lower still, as Si₃N₄'s was at 100 K.", "at_300_k_w_per_m_k": 0.814, "along_x_y_and_z_at_300_k_w_per_m_k": [0.79, 0.805, 0.847], "by_temperature_w_per_m_k": {"100 K": 0.463, "150 K": 0.606, "200 K": 0.704, "250 K": 0.769, "300 K": 0.814, "400 K": 0.867, "500 K": 0.895, "600 K": 0.911}}, "dielectric_response": {"method": "Perturbation theory in r²SCAN+rVV10 by our DFT code, on a shifted 2×2×2 mesh, with the ions' part from the harmonic modes at Γ. One soft mode can dominate that part in a cell.", "known_error": "These weren't themselves checked against measurements. In 356 oxide cells both constants were a median 2% above those of a method in VASP, whose static constant erred by about 25% against measured oxides. That one was 1.6 to 1.8 times too high for five of nine films with much La or Zr, and only 0.4 to 0.6 of the four highest measured constants, those of Nb₂O₅, SrTa₂O₆, LaLuO₃ and a bismuth borate.", "electronic_dielectric_constant": 4.57, "static_dielectric_constant": 16.9, "mean_born_charges_e": {"In": 3.3, "O": -2.17, "Sn": 4.01, "Zn": 2.21}}, "notes_on_the_results": {"remarks": ["3 of the 6 melts showed Bragg peaks at first, and ended amorphous only when cooled again, faster."]}, "run_times": ["r²SCAN+rVV10 relaxation, perturbation theory with a field and Allen–Feldman sums in our DFT code (101 atoms): 603 s on 16 vCPUs (AMD EPYC)."]}